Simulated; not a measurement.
{"subject": "Segregation of F as an interstitial to the coincidence interface of Al3Sc(111) with Ru(0001)", "series": ["Guests as interstitials at the coincidence interface of Al3Sc(111) with Ru(0001), in which the guest changes", "F as an interstitial at the interfaces of Al3Sc (L12), in which the other material or the faces that meet changes"], "method": "Plane-wave PAW r²SCAN, at a cutoff of 570 eV, with no spin–orbit coupling, zero-point energy or entropy. The periodic cell has 124 sites and one guest for every 0.87 nm² of the interface, 10.0 Å from its images. Its size is fixed, and its second interface, whose atoms are held, is 14.1 Å away across the Al3Sc. The learned potential PET-MAD proposed forms at the interface from 66 starts. r²SCAN relaxed 6 of those forms, mostly the likeliest to be lowest. The perfect crystal, in a cell of 108 sites, was searched likewise. Throughout, the perfect crystal included, the guest is an added atom. It may prefer another sort of site, which isn't compared here. A guest beside a vacancy wasn't tried, and a large one may lie lower there. Nor was it tried on the sites of the Ru or inside that, where it may lie lower. Relaxations ran to 0.015 eV/Å, looser than the program's default, on 4 k-points with a Gaussian smearing of 0.25 eV. Each energy is a single point on 27 k-points, at a smearing of 0.15 eV, with a search for lower electronic states, extrapolated to no smearing. In those the program solves a few k-points and interpolates to the rest, which isn't its default, and the search's trials take a coarser mesh. The other cells' meshes are about as dense. The other methods are such single points on r²SCAN's lowest structures, scaled to their own volume of Al3Sc: PBEsol (510 eV, lengths × 0.9961) and RPBE (510 eV, lengths × 1.0128). Neighbours are an element's atoms up to 1.25 times as far as its nearest. A Bader charge is left out where the program warned that the basins are ill-defined. A segregation energy is a form's energy less that of the guest's lowest form in the perfect crystal, so a negative one means that the interface binds it. Whether the guest would dissolve or precipitate isn't tested.", "known_errors": "In our tests on 6 cases at interfaces, twice the area moved the lowest segregation energy by 0.04 eV on average (8% of the mean size, and at most 0.11 eV), and the change in the work of separation by 0.07 eV on average (8% of the mean size, and at most 0.18 eV). Harder searches on other potentials found a form over 0.05 eV lower, in the bulk or at the interface, in none of 20 random cases, and on the faces in 4 of 20. None of those tests had a compound wire or SiO2. An added guest in a conducting compound has many forms. ", "lab_check": "Too few measurements could be compared to pass or fail our segregation energies at interfaces. Against the only one, a loosely measured enthalpy at Al's interface with Al₂O₃, r²SCAN bound the guest too weakly, by 57% of the measured size.", "clean_interface": {"method": "r²SCAN", "surface_cells_of_wire_and_partner": [3, 13], "angle_between_their_shortest_lattice_vectors_deg": 16.1, "wire_strain_percent": 0, "partner_principal_strains_percent": [2.7, 2.7], "wire_thickness_A": 14.1, "partner_thickness_A": 8.5, "wire_atoms_in_a_full_layer": 12, "wire_atoms_added_at_the_interface": 0, "wires_outer_layers": [{"atoms": 12, "spacing_from_the_partners_first_layer_A": 2.17}], "pairs_across_the_interface": {"Al-Ru": {"shortest_A": 2.42, "within_3.2_A": {"pairs_per_nm2": 31.1, "mean_A": 2.71}}, "Sc-Ru": {"shortest_A": 2.45, "within_3.79_A": {"pairs_per_nm2": 15.0, "mean_A": 3.11}}}, "work_of_separation_J_m2": 3.97, "work_of_parting_one_layer_within_the_wire_J_m2": 2.54, "found_by": "learned potentials' searches over translations and the number of the wire's formula units, with the lowest forms relaxed in r²SCAN. The orientation and termination were chosen, and the interface was kept sharp."}, "in_the_perfect_crystal": [{"form": "interstitial", "r²SCAN": {"nearest_site_of_the_clean_cell_A": 1.69, "guest_to_neighbours_A": {"Al": [1.94, 1.94, 1.94], "Sc": [2.19]}, "guest_Voronoi_volume_A3": 11.8, "largest_move_of_the_host_A": 0.26, "guest_Bader_charge_e": -1.12}}, {"form": "interstitial", "r²SCAN": {"nearest_site_of_the_clean_cell_A": 1.48, "guest_to_neighbours_A": {"Al": [1.82, 1.82], "Sc": [2.37, 2.37]}, "guest_Voronoi_volume_A3": 11.6, "largest_move_of_the_host_A": 0.35, "guest_Bader_charge_e": -1.1, "above_the_lowest_eV": 0.1}}], "at_the_interface": [{"form": "interstitial, 1.9 Å from the plane", "such_places_per_nm2": 3.46, "r²SCAN": {"nearest_site_of_the_clean_cell_A": 1.68, "guest_to_neighbours_A": {"Al": [1.92, 2.01, 2.1], "Sc": [2.17]}, "guest_Voronoi_volume_A3": 12.0, "largest_move_of_the_host_A": 0.35, "segregation_energy_eV": -0.88}}, {"form": "interstitial, 1.8 Å from the plane", "such_places_per_nm2": 3.46, "r²SCAN": {"nearest_site_of_the_clean_cell_A": 1.41, "guest_to_neighbours_A": {"Al": [1.92, 1.92, 2.28], "Sc": [2.16]}, "guest_Voronoi_volume_A3": 12.4, "largest_move_of_the_host_A": 0.55, "guest_Bader_charge_e": -1.08, "segregation_energy_eV": -0.7}}, {"form": "interstitial, 1.7 Å from the plane", "such_places_per_nm2": 3.46, "r²SCAN": {"nearest_site_of_the_clean_cell_A": 1.57, "guest_to_neighbours_A": {"Al": [1.92, 2.0], "Sc": [2.18, 2.28]}, "guest_Voronoi_volume_A3": 11.5, "largest_move_of_the_host_A": 0.37, "segregation_energy_eV": -0.61}}, {"form": "interstitial, 2.2 Å from the plane", "such_places_per_nm2": 3.46, "r²SCAN": {"nearest_site_of_the_clean_cell_A": 1.53, "guest_to_neighbours_A": {"Al": [1.85, 1.92], "Sc": [2.24, 2.32]}, "guest_Voronoi_volume_A3": 11.9, "largest_move_of_the_host_A": 0.38, "segregation_energy_eV": -0.51}}, {"form": "interstitial, 1.6 Å from the plane", "such_places_per_nm2": 3.46, "r²SCAN": {"nearest_site_of_the_clean_cell_A": 1.16, "guest_to_neighbours_A": {"Al": [1.84, 2.23], "Sc": [2.12, 2.27]}, "guest_Voronoi_volume_A3": 12.3, "largest_move_of_the_host_A": 0.75, "guest_Bader_charge_e": -1.02, "segregation_energy_eV": -0.44}}], "lowest_form": {"segregation_energy_eV": {"r²SCAN": -0.88, "PBEsol": -0.83, "RPBE": -0.78}, "agreement": "The methods agree on the sign. In r²SCAN, PBEsol and RPBE the interface binds the guest. They span 0.10 eV, or 11% of the largest."}, "cohesion": {"method": "The cell is parted between its two materials by 13 Å of vacuum, with a dipole correction, and relaxed. The change in the work of separation is the guest's energy on the faces less that in its lowest form at the interface (Rice and Wang's measure), so a positive one strengthens it and a negative one embrittles it. This is ideal brittle parting, with no plasticity, and it matters only as far as the guest gathers there. r²SCAN relaxed 8 of the potential's forms on the faces. The two materials stay joined at the cell's second interface.", "lab_check": "This sort missed its lab check, of the sign of a guest's effect on adhesion. With the guest in the lowest form that counted on either face, r²SCAN (in some cases r²SCAN+rVV10) had the right sign in 12 of 13 cases where it lowers a measured adhesion, and in 6 of 11 where it raises one (3 of 11 before we found values on oxides' faces unsound, and stopped counting them). With the guest kept on the wire's face those were 9 of 13 and 9 of 11. Most of the measurements are loose, and a bare face can be far more reactive than a real one.", "doubts": ["Some of these results are doubtful; see the notes after them."], "with_the_guest_on_the_face_of_the_wire": {"form": "added, 1.3 Å beyond the outermost plane of the face of Al3Sc", "r²SCAN": {"guest_to_neighbours_A": {"Al": [1.81], "Sc": [2.12]}, "largest_move_of_the_host_A": 0.28, "guest_Bader_charge_e": -0.92, "change_in_work_function_eV": -0.01, "segregation_energy_eV": -2.56}, "change_in_work_of_separation_eV_per_guest": {"r²SCAN": -1.68, "PBEsol": -1.64, "RPBE": -1.71}, "at_this_coverage": {"r²SCAN": {"J_m2": -0.31, "percent_of_the_clean_work": -7.8}}, "agreement": "The methods agree on the sign. In r²SCAN, PBEsol and RPBE it lowers the work of separation of the interface. They span 0.07 eV, or 4% of the largest."}, "with_the_guest_on_the_face_of_the_other_material": {"form": "added, 1.6 Å beyond the outermost plane of the face of Ru", "r²SCAN": {"guest_to_neighbours_A": {"Ru": [2.25, 2.26, 2.28]}, "largest_move_of_the_host_A": 0.06, "guest_Bader_charge_e": -0.68, "change_in_work_function_eV": 0.19, "segregation_energy_eV": -1.24}, "change_in_work_of_separation_eV_per_guest": {"r²SCAN": -0.36, "PBEsol": -0.38, "RPBE": -0.42}, "at_this_coverage": {"r²SCAN": {"J_m2": -0.07, "percent_of_the_clean_work": -1.7}}, "agreement": "The methods agree on the sign. In r²SCAN, PBEsol and RPBE it lowers the work of this parting, which isn't the easiest. They span 0.06 eV, or 14% of the largest."}, "notes_on_the_results": {"doubts": ["The clean Al3Sc parts more easily within itself, so this isn't where the joint would break, and its own atoms may also gain by staying on the other face."]}}, "structure": {"about": "The lowest form at the interface, relaxed in r²SCAN, in Å, from the guest outwards. The interface is normal to z.", "cell": [[8.669, 5.005, 0.0], [-8.669, 5.005, 0.0], [0.0, 0.0, 22.54]], "atoms": "F 0.00 0.00 0.00; Al -0.38 0.22 -1.87; Al 1.28 1.27 0.89; Al -0.68 -1.75 0.95; Sc -1.77 1.04 0.70; Al 2.41 -1.30 0.81; Al 1.11 -2.31 -1.69; Al 2.58 0.23 -1.70; Ru -0.18 1.41 2.95; Ru 0.62 -1.40 2.96; Sc -1.78 -2.39 -1.69; Sc 1.22 2.75 -1.71; Al -0.10 3.43 0.74; Al -3.19 0.20 -1.66; Al -1.71 2.70 -1.67; Al -3.24 -1.43 0.80; Ru -2.10 -0.61 2.91; Ru 2.51 0.50 2.89; Sc 1.13 -3.91 0.66; Sc 4.06 1.05 0.59; Sc 1.15 -0.65 -4.05; Al -1.75 -0.68 -4.09; Al -0.27 1.88 -4.09; Ru -2.88 2.08 2.91; Ru -1.43 -3.26 2.99; Ru 1.78 3.25 2.93; Ru 3.17 -2.22 2.96; Al -4.64 1.30 0.81; Sc 4.01 -2.27 -1.67; Ru 0.93 0.21 5.01; Al -0.28 -4.84 -1.68; Ru -0.90 4.11 2.93; Al -0.29 -3.16 -4.05; Al 2.61 1.86 -4.06; Ru 1.18 -4.07 3.13; Ru -1.72 0.95 5.03; Al -4.61 -2.27 -1.70; Ru -1.02 -1.71 5.04; Al -3.17 1.85 -4.04; Ru -4.86 0.07 2.90; Ru -4.19 -2.53 2.90; Al 5.46 -1.50 0.81; Al 2.60 -3.14 -4.04; Al 5.49 0.17 -1.70; Al 4.04 -0.66 -4.05; Ru 0.24 2.90 5.03; Ru 1.64 -2.51 5.09; Ru 5.18 -0.16 2.90; Al -3.17 -3.16 -4.06; Al -5.86 -1.30 0.74; Ru 2.94 2.10 4.99; Sc -4.62 -0.64 -4.04; Ru 3.62 -0.61 5.00; Al -6.07 0.25 -1.68; Ru -3.68 -0.99 5.02; Al -0.29 -1.50 -6.41; Al 1.16 1.00 -6.42; Sc -1.73 1.00 -6.44; Ru -0.41 -4.45 5.08; Ru -4.38 1.67 5.03; Al 6.89 0.72 0.78; Al 2.61 -1.51 -6.40; Ru -0.18 1.36 7.11; Ru 0.51 -1.30 7.11; Al -0.29 3.51 -6.42; Al -3.18 -1.50 -6.42; Ru -2.14 -0.58 7.11; Ru 2.50 0.60 7.05; Ru 5.62 1.35 5.01; Sc 4.05 1.00 -6.41; Sc 1.16 -4.00 -6.41; Al -1.73 -3.99 -6.40; Al 2.59 3.50 -6.40; Ru -2.84 2.08 7.10; Ru -1.49 -3.27 7.10; Al -4.62 1.01 -6.41; Ru 1.82 3.26 7.09; Sc 6.94 -0.66 -4.04; Ru 3.18 -2.14 7.10; Ru 6.25 -1.39 5.01; Ru -6.36 -0.24 5.06; Ru -0.89 4.01 7.11; Ru 1.17 -4.06 7.10; Al -7.51 -0.64 -4.05; Ru -4.14 -2.52 7.06; Ru -4.79 0.14 7.10; Al 5.49 -1.50 -6.41; Ru 5.15 -0.22 7.06; Al -0.29 0.15 -8.79; Al 2.63 0.14 -8.75; Al 1.17 -2.38 -8.76; Sc 1.14 2.65 -8.77; Sc -1.72 -2.33 -8.77; Ru 0.99 0.35 9.21; Al -1.72 2.65 -8.79; Al -3.17 0.16 -8.79; Ru -0.99 -1.75 9.17; Ru -1.72 0.96 9.24; Ru 0.26 2.95 9.17; Ru 1.58 -2.50 9.17; Ru 3.50 -0.58 9.11; Ru 3.00 2.21 9.11; Ru -3.61 -1.08 9.21; Sc 4.07 -2.37 -8.77; Al 4.03 2.64 -8.75; Al -0.27 -4.83 -8.76; Ru -0.37 -4.46 9.17; Ru -4.44 1.68 9.17; Al 5.50 0.18 -8.75; Al -6.08 0.16 -8.76; Ru 5.67 1.25 9.11; Ru 6.12 -1.39 9.21; Sc 1.23 -0.82 -11.07; Ru -6.37 -0.17 9.17; Al -0.26 1.69 -11.26; Al -1.82 -0.67 -11.26; Al 2.53 1.65 -11.12; Al -0.29 -3.12 -11.26; Al -3.09 1.87 -11.26; Al 4.22 -0.70 -11.12; Al -3.25 -3.07 -11.12; Al 2.69 -3.24 -11.26; Sc -4.74 -0.70 -11.07; Al 1.10 4.24 -11.26; Sc 7.01 -0.60 -11.07"}, "run_times": ["relaxations with the learned potential PET-MAD, which propose the guest's sites, 4 runs (108 to 124 atoms): 90 to 379 s each on 16 vCPUs (AMD EPYC, Intel Xeon).", "r²SCAN relaxation, 24 runs (108 to 125 atoms): 80 to 1,224 s each on 8 vCPUs (AMD EPYC, Intel Xeon).", "r²SCAN single point, with a search for lower electronic states, in the DFT code, 3 runs (108 to 109 atoms): 279 to 431 s each on 8 vCPUs (AMD EPYC).", "PBEsol stresses of the perfect crystal, for its lattice, in the DFT code (4 atoms): 5 s on 16 vCPUs (AMD EPYC).", "PBEsol single point, with a search for lower electronic states, in the DFT code, 2 runs (108 to 109 atoms): 109 to 113 s each on 8 vCPUs (AMD EPYC).", "RPBE stresses of the perfect crystal, for its lattice, in the DFT code (4 atoms): 5 s on 16 vCPUs (AMD EPYC).", "RPBE single point, with a search for lower electronic states, in the DFT code, 2 runs (108 to 109 atoms): 134 to 137 s each on 8 vCPUs (AMD EPYC).", "r²SCAN single point, with a search for lower electronic states, in the DFT code, 6 runs (124 to 125 atoms): 485 to 1,466 s each on 16 vCPUs (AMD EPYC, Intel Xeon).", "PBEsol single point, with a search for lower electronic states, in the DFT code, 2 runs (124 to 125 atoms): 301 to 988 s each on 16 vCPUs (AMD EPYC, Intel Xeon).", "RPBE single point, with a search for lower electronic states, in the DFT code, 2 runs (124 to 125 atoms): 283 to 395 s each on 16 vCPUs (AMD EPYC, Intel Xeon).", "r²SCAN single point, with a search for lower electronic states, in the DFT code, 3 runs (124 to 125 atoms): 63 to 64 s each on one H100.", "PBEsol single point, with a search for lower electronic states, in the DFT code, 3 runs (124 to 125 atoms): 26 to 27 s each on one H100.", "RPBE single point, with a search for lower electronic states, in the DFT code, 3 runs (124 to 125 atoms): 30 to 50 s each on one H100."]}